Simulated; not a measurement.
{"material": "amorphous In₃₉Sn₃₉Ge₂₂ oxide", "nominal_atomic_percent": {"Ge": 7.84, "In": 13.9, "O": 64.35, "Sn": 13.9}, "how_its_cells_were_made": "The learned potential PET-MAD-S 1.6 cooled 6 melts of about 101 atoms (starting temperature 3300 to 3900 K) at 73 to 86 K/ps, with its pressure corrected to DFT's, to 45% of their starting temperature, and then to 300 K in a few ps. VASP, in r²SCAN+rVV10 without spin, then relaxed each glass's atoms and volume at 0 K. Springs kept the hot anions from pairing. So fast a quench leaves more disorder than a real glass has, and the composition may really crystallise or unmix.", "cell": "Number 3 of 6. One cell's values scatter about the glass's.", "atoms_in_the_cell": {"Ge": 8, "In": 14, "O": 65, "Sn": 14}, "structure": {"method": "A learned potential's quench, last relaxed in r²SCAN+rVV10 by our DFT code.", "cubic_cell_side_angstrom": 10.987, "positions_angstrom": {"Ge": [[3.49, 9.11, 3.5], [1.36, 9.71, 1.15], [6.57, 4.89, 3.52], [3.63, 3.85, 9.34], [6.72, 2.53, 6.89], [3.96, 10.36, 7.63], [7.36, 7.41, 7.62], [9.42, 5.14, 2.7]], "In": [[9.52, 8.49, 5.47], [7.11, 3.97, 9.88], [5.74, 1.16, 10.28], [0.66, 7.07, 3.42], [6.25, 10.36, 4.91], [9.41, 4.95, 5.98], [5.2, 1.63, 2.44], [1.98, 5.27, 6.64], [1.8, 6.5, 0.18], [0.35, 2.52, 3.81], [4.04, 9.48, 10.89], [7.17, 10.42, 7.98], [5.36, 6.41, 0.71], [9.81, 10.37, 3.0]], "O": [[6.71, 4.15, 7.78], [0.93, 7.18, 9.24], [5.78, 6.94, 7.25], [7.05, 0.62, 2.64], [1.7, 1.06, 4.54], [6.62, 8.15, 0.77], [8.35, 3.1, 6.27], [7.79, 5.79, 2.67], [7.81, 8.79, 6.55], [0.34, 10.94, 1.71], [0.83, 2.87, 1.64], [10.91, 2.34, 6.14], [0.35, 8.63, 6.7], [3.35, 0.9, 7.02], [10.94, 1.92, 9.32], [6.73, 1.5, 8.33], [6.34, 5.77, 10.14], [8.75, 9.59, 1.33], [5.27, 9.14, 3.43], [3.34, 3.34, 3.52], [9.76, 6.62, 4.7], [0.97, 0.0, 7.51], [9.47, 1.55, 0.42], [2.97, 9.91, 2.0], [6.87, 2.48, 0.46], [9.49, 1.49, 3.44], [2.33, 3.2, 6.38], [9.26, 6.88, 10.47], [9.11, 0.33, 7.75], [1.43, 5.47, 4.62], [5.44, 9.97, 6.79], [2.89, 7.48, 3.42], [0.06, 5.04, 7.4], [6.69, 3.17, 3.1], [4.71, 0.79, 4.24], [4.69, 10.62, 9.25], [3.66, 5.05, 8.05], [3.69, 7.5, 0.22], [7.74, 10.68, 10.08], [3.36, 4.71, 10.86], [0.26, 9.03, 3.97], [2.31, 2.73, 9.23], [10.26, 9.59, 9.72], [9.2, 4.09, 9.61], [10.62, 6.07, 1.98], [3.85, 5.73, 5.58], [7.23, 0.94, 5.86], [5.11, 3.02, 9.54], [5.1, 5.54, 2.71], [6.75, 5.24, 5.2], [0.59, 4.88, 10.43], [8.77, 6.35, 7.58], [1.96, 9.89, 10.45], [2.97, 9.68, 5.07], [0.95, 8.05, 1.35], [10.05, 10.66, 5.24], [9.18, 3.85, 1.47], [5.18, 3.02, 6.06], [9.88, 4.07, 4.06], [7.2, 8.46, 9.01], [2.9, 9.03, 7.96], [3.88, 2.0, 0.96], [7.93, 9.45, 3.86], [5.42, 10.7, 0.9], [2.3, 5.35, 2.0]], "Sn": [[8.41, 8.6, 10.61], [3.49, 1.99, 5.26], [8.2, 2.15, 1.97], [10.26, 5.85, 9.12], [2.7, 3.48, 1.41], [3.27, 5.49, 3.73], [0.99, 9.11, 8.63], [9.58, 0.49, 9.7], [1.29, 1.99, 7.69], [10.54, 3.25, 10.95], [9.23, 1.31, 6.0], [6.83, 9.64, 2.05], [5.33, 5.11, 6.73], [1.09, 10.22, 5.54]]}}, "density": {"method": "The volume that VASP's r²SCAN+rVV10 gave after the learned potential's quench.", "known_error": "It was 4% from the measured density (root mean square) in 45 oxide glasses and dense films.", "g_per_cm3": 6.12}, "thermal_conductivity": {"method": "Calculated by the harmonic theory of Allen and Feldman, in r²SCAN+rVV10 without spin, by our plane-wave PAW DFT code. That relaxed the cell's atoms again at its volume, to 0.003 eV/Å, and found its force constants by perturbation theory, at 500 eV and Γ. They were interpolated to 4×4×4 wavevectors, with the long-ranged forces of the Born charges. A mode's diffusivity sums its couplings to the others by the heat flux, and we gave that sum's delta function a Gaussian's standard deviation of 1 meV, which is four spacings of the lower half of the modes. The modes have Bose–Einstein statistics, and the structure is frozen at every temperature. Anharmonicity, the long free paths of sound waves, any electrons' heat and a film's interfaces are left out.", "known_error": "It usually reads low, and it failed its check on films. For about 55 bulk oxide glasses at room temperature, it gave a median 0.8 of the measured value, and 0.65 to 1.1 for eight in ten. About a quarter of those were measured as diffusivities, which we multiplied by our own heat capacities. For 19 oxide and nitride films the median was 0.8 too, but that range was 0.5 to 1.6, and it predicted the changes between one laboratory's films no better than assuming none. In–Zn and In–Ga–Zn oxides read 0.45 to 0.75, and no oxide of Hf or Zr could be checked. Other temperatures are nearly unchecked, and the cold values can be much lower still, as Si₃N₄'s was at 100 K.", "at_300_k_w_per_m_k": 0.702, "along_x_y_and_z_at_300_k_w_per_m_k": [0.758, 0.632, 0.717], "by_temperature_w_per_m_k": {"100 K": 0.405, "150 K": 0.527, "200 K": 0.608, "250 K": 0.664, "300 K": 0.702, "400 K": 0.75, "500 K": 0.776, "600 K": 0.792}}, "dielectric_response": {"method": "Perturbation theory in r²SCAN+rVV10 by our DFT code, on a shifted 2×2×2 mesh, with the ions' part from the harmonic modes at Γ. One soft mode can dominate that part in a cell.", "known_error": "These weren't themselves checked against measurements. In 356 oxide cells both constants were a median 2% above those of a method in VASP, whose static constant erred by about 25% against measured oxides. That one was 1.6 to 1.8 times too high for five of nine films with much La or Zr, and only 0.4 to 0.6 of the four highest measured constants, those of Nb₂O₅, SrTa₂O₆, LaLuO₃ and a bismuth borate.", "electronic_dielectric_constant": 4.02, "static_dielectric_constant": 16.2, "mean_born_charges_e": {"Ge": 3.46, "In": 3.35, "O": -2.02, "Sn": 4.06}}, "run_times": ["r²SCAN+rVV10 relaxation, perturbation theory with a field and Allen–Feldman sums in our DFT code (101 atoms): 629 s on 16 vCPUs (AMD EPYC)."]}